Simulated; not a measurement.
{"property": "XPS core-level shifts at a defect", "host": "Hf₀.₅Zr₀.₅O₂ in hafnia's polar orthorhombic form, with Hf and Zr in alternate (001) planes", "formula": "HfZrO4", "space_group": "Pc", "defect": "N on a site of O next to Ti on a site of Hf", "symbol": "N_O–Ti_Hf(+3)", "charge": 3, "series": ["Core-level shifts of N in Hf₀.₅Zr₀.₅O₂ in hafnia's polar orthorhombic form, with Hf and Zr in alternate (001) planes", "Core-level shifts of Ti in Hf₀.₅Zr₀.₅O₂ in hafnia's polar orthorhombic form, with Hf and Zr in alternate (001) planes", "Core-level shifts of the host's atoms around a guest on a site of O next to Ti on a site of Hf in Hf₀.₅Zr₀.₅O₂ in hafnia's polar orthorhombic form, with Hf and Zr in alternate (001) planes"], "method": "Every value is calculated by DFT, and not measured, in the plane-wave PAW program VASP 6.6.1. The cell has 144 sites, on a lattice from r²SCAN in our DFT code, with one mean-value k-point, a cutoff of 410 eV and the PAW files Hf_sv_GW, N, O, Ti_sv and Zr_sv. The start is the lowest state of this charge in an earlier search of many sites, shapes and spins, in r²SCAN and HSE06. Its relaxation is in the meta-GGA r²SCAN, as a closed shell. That state's bonds, charges and core levels are used to choose at most three atoms, within 5.5 Å of the defect. On that structure, r²SCAN, the screened hybrid HSE06 and the GGA PBEsol give each one's binding energy as the difference of two total energies (ΔSCF), without and with a whole core hole. Its electron leaves the cell, the valence electrons relax, and the atoms and the other core electrons are held. The hole has no spin, and there is no spin–orbit coupling. Such an energy holds a constant of the PAW file, so only its shift is given, from a reference in the same supercell. Our own code aligns each cell with the perfect one by its far atoms' core levels, and takes out the potential of a charged defect's images, as Kumagai and Oba's point charges (Phys. Rev. B 89, 195205) in the crystal's calculated static permittivity. Bader charges are from critic2, with the smooth valence density summed in the whole density's basins, so they can differ from all-electron ones. The warm-ups start from neutral atoms' density, which in a charged cell draws a harmless warning from VASP's mixer (BRMIX).", "definitions": "A positive shift is to a higher binding energy. It's that between two peaks of one sample, with one Fermi level, in the limit of few defects. A defect that moves the Fermi level also moves all the peaks together, which isn't counted. A charged defect's own potential is counted, with no screening by free carriers or by a nearby defect of the other sign. The initial-state part is from the Kohn–Sham core level in the ground state, and the screening part is the rest, which is negative where the electrons screen the hole better than at the reference. The final state is the one that an SCF with a closed shell reached, and there are no satellites, widths or intensities. Few atoms lie beside a dilute defect, so a shift doesn't show that its peak could be seen. A small v is a vacancy.", "lab_check": "This method missed its lab check, whose mark was a mean miss of 25%. On 36 shifts of a host's atom with one or two known bonds changed, r²SCAN's mean miss was 0.63 eV, or 56% of the measured shifts' mean size (59% in HSE06 and 52% in PBEsol). Of the 34 that were measured at 0.3 eV or more, it gave 33 the right sign and 1 almost no shift, but it gave the smaller shift of Si–H in silicon the wrong sign. All are lines of O, C, Si, Ge or As, so no metal's line was checked, and none was measured at a lone defect in a bulk crystal. They are of the same bond at a surface, at an interface or in a film, where its strain, screening and charge differ. Our shift was too large in 13 of the 14 where our defect was charged (mostly O–H), and too small in 15 of the 22 where it was neutral. On 6 shifts between two forms of a guest, mostly in heavily doped or implanted samples, r²SCAN's mean miss was 2.55 eV (89%), with every sign right. Most of that miss is from two shifts in SiO₂ between forms of opposite charge, which it made about 2.5 times too large.", "known_error": "In our tests in r²SCAN, a cell about twice as large moved 35 shifts at 16 charged defects by a mean 0.02 eV (1.5% of their mean size) and at most 0.08, and 12 shifts at 6 neutral ones by a mean 0.04 eV (6%) and at most 0.15, at a deep defect in silicon. A cutoff of 600 eV with harder PAW files for the light elements moved 20 shifts by a mean 0.01 eV (0.7%). Like atoms' core levels in the perfect cells differ by up to 0.04 eV, and mostly by under 0.01, so a shift of under 0.1 eV means little. Searching 61 defects again, with three times the random moves, found a lower state at 7 of their 183 stable charges (4%).", "lines": [{"line": "N 1s", "atom": "N1", "which": "the defect's own N", "neighbours_in_r²SCAN": "2 O at 1.45 Å, 1 Ti at 1.98 Å and 1 Hf at 2.35 Å", "Bader_charge_in_r²SCAN_e": -0.2, "against": "the line of N_O(-1) in the same crystal", "shift_eV": {"r²SCAN": 6.43, "HSE06": 6.55, "PBEsol": 6.13}, "agreement_between_methods": "The three methods agree on the sign. They span 0.42 eV, or 7% of their mean size.", "parts_in_r²SCAN_eV": {"initial_state": 5.93, "screening": 0.5}, "alignment_and_images_included_in_r²SCAN_eV": 0.51, "reference_sites_in_r²SCAN": [{"neighbours": "2 Hf at 2.09 to 2.18 Å, 2 Zr at 2.10 to 2.17 Å and 4 O at 2.57 to 2.69 Å", "Bader_charge_e": -1.66}]}, {"line": "Ti 2p", "atom": "Ti2", "which": "the defect's own Ti", "neighbours_in_r²SCAN": "6 O at 1.91 to 2.23 Å and 1 N at 1.98 Å", "Bader_charge_in_r²SCAN_e": 2.22, "against": "the line of Ti_Hf(0) in the same crystal", "shift_eV": {"r²SCAN": -0.13, "HSE06": -0.22, "PBEsol": -0.1}, "agreement_between_methods": "The three methods don't settle the sign, as at least one is within 0.1 eV of zero. They span 0.12 eV, or 80% of their mean size.", "parts_in_r²SCAN_eV": {"initial_state": -0.25, "screening": 0.12}, "alignment_and_images_included_in_r²SCAN_eV": 0.42, "reference_sites_in_r²SCAN": [{"neighbours": "7 O at 1.87 to 2.41 Å", "Bader_charge_e": 2.32}]}, {"line": "O 1s", "atom": "O4", "which": "the O whose bonds the defect changes most, or one of several such, which is on or near a site of its own, 1.5 Å from the nearest part of the defect", "neighbours_in_r²SCAN": "1 N at 1.45 Å, 1 Ti at 1.99 Å, 1 Zr at 2.42 Å and 1 Hf at 2.77 Å", "Bader_charge_in_r²SCAN_e": -0.84, "against": "the line of O on the same kind of site in the perfect crystal", "shift_eV": {"r²SCAN": 2.85, "HSE06": 2.94, "PBEsol": 2.75}, "shift_from_the_mean_line_of_all_its_sites_eV": {"r²SCAN": 2.63, "HSE06": 2.7, "PBEsol": 2.52}, "agreement_between_methods": "The three methods agree on the sign. They span 0.19 eV, or 7% of their mean size.", "parts_in_r²SCAN_eV": {"initial_state": 2.96, "screening": -0.11}, "alignment_and_images_included_in_r²SCAN_eV": 0.38, "reference_sites_in_r²SCAN": [{"share": 0.25, "neighbours": "2 Hf at 2.12 to 2.24 Å and 2 Zr at 2.15 to 2.26 Å", "Bader_charge_e": -1.34, "shift_from_the_mean_eV": 0.21}, {"share": 0.25, "neighbours": "2 Hf at 2.13 to 2.25 Å and 2 Zr at 2.13 to 2.26 Å", "Bader_charge_e": -1.34, "shift_from_the_mean_eV": 0.23}, {"is_this_atom's": true, "share": 0.25, "neighbours": "2 Hf at 2.04 to 2.13 Å and 1 Zr at 2.17 Å", "Bader_charge_e": -1.32, "shift_from_the_mean_eV": -0.22}, {"share": 0.25, "neighbours": "2 Zr at 2.04 to 2.16 Å and 1 Hf at 2.13 Å", "Bader_charge_e": -1.32, "shift_from_the_mean_eV": -0.22}]}], "structure_in_r²SCAN": {"shape": "One N lies between the sites, with 2 O at 1.45 Å, 1 Ti at 1.98 Å and 1 Hf at 2.35 Å. One Ti lies 0.42 Å from a 7-fold site of Hf, with 6 O at 1.91 to 2.23 Å and 1 N at 1.98 Å. A 3-fold site of O is empty, 1.21 Å from the N and 2.42 Å from the Ti. Those two atoms are 1.98 Å apart. The empty site of O is of kind 3 of 4, which has 2 Hf at 2.04 to 2.13 Å and 1 Zr at 2.17 Å in the perfect crystal.", "largest_force_eV_per_Å": 0.03, "triplet_above_the_closed_shell_at_this_structure_and_k_point_eV": 3.42, "nearest_and_most_shifted_atoms": {"columns": "atom, x, y and z (Å from the defect's middle), Bader charge (e), and initial-state shift (eV; Hf 4f, N 1s, O 1s, Ti 2p and Zr 3d) from its own site in the perfect crystal, or for one of the defect's own atoms from its reference", "rows": ["N1 0.067 -0.658 0.331 -0.20 +5.93", "Ti2 -0.944 1.043 0.191 +2.22 -0.25", "O3 -0.321 -0.466 1.712 -0.89 +2.60", "O4 -1.197 -0.851 -0.353 -0.84 +2.96", "O5 -2.216 1.660 1.468 -1.28 +0.70", "O6 0.215 1.881 -1.092 -1.30 +0.89", "O7 -2.424 1.620 -1.041 -1.30 +0.63", "O8 0.367 1.990 1.423 -1.31 +0.70", "Hf9 1.825 -2.220 0.259 +2.62 +0.43", "Zr10 1.527 0.721 -2.510 +2.65 +0.53", "O11 3.287 -0.976 -0.568 -1.33 +0.66", "O12 0.374 -3.101 1.510 -1.33 +0.42", "O13 0.249 -2.998 -1.064 -1.34 +0.57", "O14 -0.268 -0.337 -3.042 -1.32 +0.43", "O15 2.272 -1.058 1.970 -1.31 +0.43", "O16 2.790 1.603 -1.086 -1.34 +0.48", "O17 3.014 -3.446 1.457 -1.32 +0.62"]}, "references": {"N_O(-1)": "One N lies on a 4-fold site of O, with 2 Hf at 2.09 to 2.18 Å, 2 Zr at 2.10 to 2.17 Å and 4 O at 2.57 to 2.69 Å. The site of O that holds N is of kind 1 of 4, which has 2 Hf at 2.12 to 2.24 Å and 2 Zr at 2.15 to 2.26 Å in the perfect crystal.", "Ti_Hf(0)": "One Ti lies on a 7-fold site of Hf, with 7 O at 1.87 to 2.41 Å."}, "primitive_cell_Å": ["0.0000 5.0511 0.0000", "-0.0077 0.0000 5.0781", "5.2654 0.0000 -0.0080"], "supercell_matrix": [[-2, 1, -1], [1, -2, -1], [-1, -2, 1]], "nearest_image_Å": 12.5}, "run_times": ["r²SCAN relaxation in VASP, with core levels and a triplet's single point, 3 runs (144 atoms): 1,362 to 2,182 s each on 16 vCPUs (AMD EPYC, Intel Xeon).", "r²SCAN relaxation of the perfect cell in VASP, with core levels (144 atoms): 748 s on 16 vCPUs (AMD EPYC).", "r²SCAN single point in VASP, and its Bader charges in critic2, 4 runs (144 atoms): 213 to 322 s each on 16 vCPUs (AMD EPYC, Intel Xeon).", "r²SCAN single points without a core hole and with each, in VASP, from a semilocal warm-up, 4 runs (144 atoms): 450 to 1,071 s each on 16 vCPUs (AMD EPYC).", "HSE06 single point without a core hole, in VASP, from a semilocal warm-up, 4 runs (144 atoms): 1,031 to 1,858 s each on 16 vCPUs (AMD EPYC).", "HSE06 single point with a core hole, in VASP, from a semilocal warm-up, 9 runs (144 atoms): 953 to 10,528 s each on 16 vCPUs (AMD EPYC, Intel Xeon).", "PBEsol single points without a core hole and with each, in VASP, from a semilocal warm-up, 4 runs (144 atoms): 306 to 600 s each on 16 vCPUs (AMD EPYC).", "PBEsol single point without a core hole, in VASP, from a semilocal warm-up (144 atoms): 122 s on 16 vCPUs (AMD EPYC)."]}